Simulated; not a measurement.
{"film": "amorphous In–Ga–Zn oxide (In:Ga:Zn = 5:1:6)", "defect": "two H in an oxygen vacancy", "method": "Plane-wave PAW DFT in VASP 6.6.1, with the potentials In_d, Ga_d_GW, Zn, O and H, at 450 eV, in a periodic amorphous cell of about 72 metal atoms, made self-consistent at the one k-point (¼, ¼, ¼). Each run begins with a rough one in PBEsol, which in a charged cell gives a BRMIX warning, as it starts from neutral atoms. Every run is a single point at a structure that r²SCAN relaxed in our DFT code, in a cell that a learned potential had quenched. A defect's structure is a minimum from a search about one site. It needn't be the lowest there, nor its charge the stable one. The cell has one defect for about 100 O, and a uniform background cancels any charge. Its O are matched to the perfect film's by the least movement, which also names any vacant site, and a distance from the defect is from the nearest of that site and its H. r²SCAN and LAK are meta-GGAs, and HSE06 is a screened hybrid. A quadrupole coupling, as NMR sees it, is C_Q = eQV_zz/h, where V_zz is the largest principal value in size of the electric field gradient at the nucleus, with the atoms at rest and no spin. η is that tensor's asymmetry, from 0 to 1, and near 1 the sign of C_Q means little. Q is 2.85783 for ²H, −25.58 for ¹⁷O, 772 for ¹¹⁵In, 107 for ⁷¹Ga and 122 for ⁶⁷Zn, in mb (Pyykkö, Mol. Phys. 116, 1328, 2018), the last good to 8%. The cores are frozen, so their polarisation is left out. The atoms described are any H, any hydroxyl's O, the nearest metal to any H on metal and, where electrons are trapped, the nearby metal or pair of metals whose spheres gain most s electrons in r²SCAN. Beside an H, those must also match the metals that hold the electrons in our DFT code. If that leaves no O or no metal, the most changed one is added, which is that within 4 Å whose 1s level the defect moves most, up or down. In, Ga and Zn count as bonded to O within 2.65, 2.35 and 2.5 Å, and to H within 2.45, 2.2 and 2.25, and H to O within 1.3.", "film's_making": "The film is modelled by 7 cubic, periodic and stoichiometric cells of 162 atoms, with no surface and no hydrogen of their own. A learned potential cooled each from a melt, at 10 K/ps from 1,900 to 700 K, at no pressure. 1 more of this film's cells was dropped for beginning to crystallise. r²SCAN relaxed the cells to zero pressure, though a cube keeps a shear stress of about 1 GPa, and aged them: it put a vacancy (neutral, and +2) or a proton at each O, or a hydride beside each metal atom, relaxed, undid that and relaxed again, and kept any form that was over 0.04 eV lower with no O–O or metal–metal bond. A wider search can still find lower ones. A sputtered or ALD film isn't made so, and its structure may differ.", "known_errors": "Against PySCF's r²SCAN with all electrons in 11 small molecules, the gradients at In, Ga and Zn were on average 10 to 12% too small with the usual potentials, and 2 to 4% with semicore ones, which free the next s and p shells. With either they were about 4% too small at O, and 3% too large at H. In four cells of amorphous InGaZnO₄, semicore potentials raised In's by 10%, Ga's by 9% and Zn's by 4%. No value here is corrected for that. In five defects' cells with the usual potentials, a cutoff of 600 eV or four k-points moved an element's in r²SCAN by under 1% on average. No larger cell was tried, and no second code has repeated a film.", "lab_check": "Against seven measured couplings of Zn, Ga and O in crystalline oxides and hydroxides, r²SCAN's median miss was 20%, which misses our bar of 15%, LAK's 20% and HSE06's 18%. r²SCAN's were 20 to 26% too small at three Ga, 43% at the one Zn, and up to 17% too large at three O. With semicore potentials, which we tried afterwards, its median miss was 18%. We found none at In or H, or in a film.", "series": "Quadrupole couplings: pairs of H in oxygen vacancies in amorphous In–Ga–Zn oxide (In:Ga:Zn = 5:1:6)", "cell": {"name": "cell 5, site 76", "atoms_with_no_defect": "In30 Ga6 Zn36 O90", "side_Å": 12.78, "film's_density_g/cm³": 6.14}, "charge": "+2", "hydrogen_is": "one H on metal and a hydroxyl", "metals_about_the_vacant_site_in_the_perfect_film": "Zn4", "atoms_within_4_Å_of_the_defect_or_described_below,_by_their_numbers_in_this_cell,_xyz_in_Å": "the vacant site: 0.20 -0.26 -0.28; H 161: 0.00 0.00 0.00; H 162: -0.96 -3.04 -1.17; O 137: -0.18 -3.20 -1.72; Zn 65: -0.21 1.48 -0.84; Zn 54: -1.35 -0.87 0.66; Zn 51: 1.83 -0.28 0.85; Zn 37: 0.70 -1.35 -1.94; O 81: -2.46 -1.57 -0.81; O 79: 1.93 -1.79 -0.39; Ga 35: -2.26 -1.53 -2.63; O 83: -0.24 -4.94 0.51; Zn 66: 1.36 -3.70 -0.07; In 14: -0.28 -5.62 -1.59; O 115: -0.48 -2.12 1.81; O 95: 2.19 1.69 0.71; O 152: -0.73 -0.56 -2.99; O 148: -2.52 -2.99 -3.67; O 87: -2.47 -5.48 -1.92; O 74: -0.64 2.86 0.51; O 145: -2.84 0.30 1.03; O 114: 1.17 1.99 -2.09; Zn 38: -0.78 -3.54 -4.21; O 124: -2.07 1.72 -1.58; Zn 48: -3.87 -2.55 0.07; O 157: -3.17 -4.18 0.95; Zn 50: -2.07 2.00 1.65; O 143: 2.17 -0.60 -3.02; O 94: 1.75 -0.52 2.87; In 1: -1.41 -4.01 2.10; O 121: -0.06 -5.29 -3.71; O 103: 1.86 -5.14 -1.48; In 27: -3.97 -4.32 -2.95; Zn 57: -3.40 -5.74 -0.18; Ga 30: 0.35 -1.68 3.39; O 156: -1.18 1.59 3.34; O 105: -4.85 -3.45 -1.31; In 18: -3.77 0.54 -0.96; In 9: 1.25 3.44 1.44; O 98: 4.08 0.29 -0.79; Zn 36: 2.04 -4.41 -3.37", "nuclei": [{"nucleus": "²H of atom 161", "is": "an H on metal", "neighbours_(and_how_many_O_each_metal_has)": "Zn at 1.71 Å (3 O), Zn at 1.74 Å (3 O), Zn at 2.03 Å (3 O); nearest O at 2.66 and 2.83 Å", "C_Q_MHz": {"r²SCAN": 0.04, "LAK": 0.041, "HSE06": 0.042}, "η": {"r²SCAN": 0.95, "LAK": 0.96, "HSE06": 0.95}}, {"nucleus": "²H of atom 162", "is": "a hydroxyl's H", "neighbours_(and_how_many_O_each_metal_has)": "nearest O at 0.971 and 2.13 Å; its O has Zn at 2.06 Å (4 O), Zn at 2.31 Å (5 O), In at 2.42 Å (6 O)", "C_Q_MHz": {"r²SCAN": 0.283, "LAK": 0.283, "HSE06": 0.285}, "η": {"r²SCAN": 0.03, "LAK": 0.03, "HSE06": 0.02}}, {"nucleus": "¹⁷O of atom 137", "is": "a hydroxyl's O", "neighbours_(and_how_many_O_each_metal_has)": "Zn at 2.06 Å (4 O), Zn at 2.31 Å (5 O), In at 2.42 Å (6 O); H at 0.971 Å", "from_the_defect_Å": 0.97, "in_the_perfect_film": "Zn at 1.95 Å (4 O), Zn at 2.18 Å (5 O), Zn at 2.21 Å (5 O), In at 2.29 Å (6 O)", "moved_from_there_Å": 0.35, "in_the_perfect_film_in_r²SCAN": {"C_Q_MHz": 3.82, "η": 0.46}, "C_Q_MHz": {"r²SCAN": -6.27, "LAK": -6.65, "HSE06": -6.26}, "η": {"r²SCAN": 0.46, "LAK": 0.41, "HSE06": 0.48}}, {"nucleus": "⁶⁷Zn of atom 65", "is": "the nearest metal to an H on metal", "neighbours": "O at 1.94, 1.98 and 2.01 Å; H at 1.71 Å; nearest metal Zn at 3.01 Å", "from_the_defect_Å": 1.71, "in_the_perfect_film": "O at 1.91, 1.95, 1.99 and 2.04 Å; nearest metal In at 3.04 Å", "moved_from_there_Å": 0.06, "in_the_perfect_film_in_r²SCAN": {"C_Q_MHz": 16.7, "η": 0.39}, "C_Q_MHz": {"r²SCAN": -12.7, "LAK": -12.8, "HSE06": -13.1}, "η": {"r²SCAN": 0.07, "LAK": 0.13, "HSE06": 0.14}}], "other_atoms_within_4_Å": {"columns": "the atom (and its neighbours), its distance from the defect in Å, C_Q in MHz in the perfect film in r²SCAN, the same here in r²SCAN, LAK and HSE06, and η here in r²SCAN", "rows": ["Zn 54 (3 O and 1 H, was 4 O) 1.74 20.5 -20.8 -20.9 -21.7 0.26", "Zn 51 (3 O and 1 H, was 4 O) 1.98 21.6 30.9 31.5 31.3 0.68", "Zn 37 (4 O) 2.04 11.2 37.2 38.0 37.4 0.30", "O 81 (InGaZn2) 2.13 -2.91 -2.75 -2.62 -2.86 0.79", "O 79 (InZn3, was In2Zn2) 2.31 1.78 -2.19 -2.12 -2.17 0.49", "Ga 35 (4 O) 2.47 13.7 -11.8 -11.8 -12.2 0.60", "O 83 (In3Zn) 2.63 4.10 4.08 3.87 4.28 0.50", "Zn 66 (5 O) 2.65 -18.2 15.1 15.4 15.1 0.76", "In 14 (6 O) 2.70 162 160 159 170 0.59", "O 115 (InGaZn) 2.83 4.71 4.81 4.47 5.02 0.30", "O 95 (In2Zn2) 2.86 4.57 4.25 4.11 -4.39 0.99", "O 152 (InGaZn) 2.88 3.37 4.29 4.03 4.46 0.19", "O 148 (InGaZn) 2.95 4.61 4.75 4.52 4.89 0.16", "O 87 (In2Zn2) 2.97 2.99 2.97 2.83 3.10 0.83", "O 74 (In2Zn2) 2.98 -1.82 -1.81 -1.67 -2.00 0.25", "O 145 (InZn3) 3.03 1.32 1.84 1.81 1.90 0.64", "O 114 (In2Zn2) 3.04 0.76 -1.57 -1.50 -1.57 0.71", "Zn 38 (4 O, was 5 O) 3.08 -23.0 32.7 33.4 33.0 0.63", "O 124 (In3Zn) 3.12 2.42 1.99 1.86 2.11 0.96", "Zn 48 (4 O) 3.20 13.1 11.2 11.5 11.6 0.94", "O 157 (In2Zn2) 3.27 1.39 1.47 1.35 1.56 0.22", "Zn 50 (4 O) 3.31 22.4 22.5 23.0 22.9 0.35", "O 143 (InGaZn2) 3.39 -1.73 -1.38 -1.36 -1.40 0.59", "O 94 (InGaZn2) 3.40 1.88 2.20 2.09 2.34 0.52", "In 1 (5 O) 3.44 148 -132 -131 -139 1.00", "O 121 (InGaZn2) 3.52 -3.07 2.82 2.68 2.95 0.81", "O 103 (In2Zn2) 3.53 -2.35 -1.84 -1.69 -2.08 0.34", "In 27 (5 O) 3.73 -225 -255 -255 -272 0.67", "Zn 57 (4 O) 3.77 9.6 9.3 9.5 9.7 0.14", "Ga 30 (4 O) 3.80 -10.3 -10.0 -10.1 -10.6 0.88", "O 156 (InZn3) 3.88 -2.81 -2.92 -2.82 -2.93 0.63", "O 105 (InZn3) 3.92 -2.14 -2.17 -2.05 -2.33 0.86", "In 18 (6 O) 3.92 227 228 227 238 0.79", "In 9 (5 O) 3.94 -243 -210 -208 -222 0.67", "O 98 (In3Zn) 3.95 1.77 1.93 1.79 2.02 0.78", "Zn 36 (5 O) 3.96 -13.8 13.7 14.1 14.0 0.99"]}, "run_times": ["r²SCAN ground state, with core levels and field gradients, in VASP, 2 runs (162 to 163 atoms): 483 to 504 s each on 16 vCPUs (Intel Xeon).", "LAK ground state, with core levels and field gradients, in VASP (163 atoms): 479 s on 16 vCPUs (AMD EPYC).", "HSE06 ground state, with core levels and field gradients, in VASP (163 atoms): 3,038 s on 16 vCPUs (AMD EPYC)."]}